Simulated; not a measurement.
{"formula": "SrAu3Ge", "space_group": "P4/nmm", "property": "thermal expansion", "method": {"name": "the quasi-harmonic approximation to first order (Grüneisen's relation), by finite displacements in r²SCAN", "program": "The DFT code for the forces and stresses, with our own scripts for the phonons and their sums", "known_error": "In our test of r²SCAN on 24 metals, mostly elements, which left out unsettled results, the mean coefficient near 300 K was typically 10% from the measured one, and nine in ten were within 27%."}, "notes": ["Wavevectors q are in the reciprocal axes of the conventional cell.", "The values leave out spin–orbit coupling."], "caution": "Some of these results are doubtful; see the notes after them.", "structure": {"origin_choice": 2, "cell": {"a": 6.306, "c": 5.568}, "sites": [["Sr", "2a", 0.75, 0.25, 0], ["Au", "2c", 0.25, 0.25, 0.1756], ["Au", "4e", 0, 0, 0.5], ["Ge", "2c", 0.25, 0.25, 0.7309]], "relaxed_in": "r²SCAN", "starting_structure": "a measured one from the Crystallography Open Database"}, "values": {"mean_linear_expansion_at_300_K_1e-6_per_K": null}, "ground_state": {"method": "r²SCAN", "program": "dft", "energy_above_hull_meV_per_atom": 0, "magnetic_order": "none"}, "notes_on_the_results": {"notes": ["The expansion isn't settled, since at the wavevectors that were sampled some modes change so steeply with strain that by 300 K the terms which this first-order theory leaves out are large. The mode most at fault lies at 14 cm⁻¹, with 98% of its kinetic energy on Au, and has a Grüneisen parameter of 19.1. Taken at face value it gives a mean linear coefficient of 27.0 × 10⁻⁶/K. The numbers that follow may be far off, and aren't counted as results. The phonons are frozen waves at one special wavevector, in a supercell of 40 atoms, with the crystal pulled and pushed by up to 0.8%. The wavevectors were chosen by the learned potentials PET-OMAD and PET-MAD, which give 21.2 and 20.9 × 10⁻⁶/K for the mean coefficient at 300 K, on structures that the potentials relaxed and DFT didn't.", "At 300 K the mean linear coefficient is 27.0 × 10⁻⁶/K: 62.8 across c and −44.6 along c. The mean coefficient is 24.5 at 100 K and 26.5 at 200 K. By 400 K its length along an axis has changed by over 1.7%, beyond which this first-order theory isn't trusted. At face value, and if the crystal stays solid, it gives 27.1 at 400 K, 27.2 at 500 K, 27.4 at 700 K, 27.5 at 1000 K, 27.5 at 1300 K and an average of 27.3 from 300 to 1000 K, which isn't counted as a result. The modes and the stiffness are kept as at 0 K, so above 300 K a real crystal's coefficient usually rises further than these do.", "At 300 K the coefficient is the mean Grüneisen parameter, 3.39, times the heat capacity, 1.85 J/(K cm³), over three times the bulk modulus, 77.5 GPa by Reuss's bound, all at the volume that zero-point motion gives at 0 K. The first two multiply to the thermal pressure coefficient, by which the pressure rises at fixed volume: 6.26 MPa/K. The full quasi-harmonic approximation, which lets the crystal soften as it swells, runs away by 300 K. Here the full approximation takes each frequency as a straight line in the strain. In our test on seven cubic crystals, a fifth to a third of its rise over the first-order value came from that simplification.", "The lowest third of the modes, at 34 cm⁻¹ on average and with 91% of their kinetic energy on Au, have a Grüneisen parameter of 5.45, and add 14.5 × 10⁻⁶/K to the mean coefficient. For the middle third (81 cm⁻¹, 54% on Au) those are 2.66 and 7.0, and for the highest (159 cm⁻¹, 50% on Ge) 2.08 and 5.3. Each parameter may be off by 0.4 or more. The electrons add 0.1 × 10⁻⁶/K to the mean coefficient. Modes with a negative Grüneisen parameter cancel under 1% of what the rest adds.", "If the cell were held, the thermal pressure would grow by 6.33 across c and 3.77 along c, in MPa/K. The compliances that turn that into strain, at the volume of 0 K, are S₁₁ + S₁₂ = 15.3, S₁₃ = −8.97 and S₃₃ = 18.3 per TPa.", "Zero-point motion changes the static crystal's volume by +0.38%, and warming to 300 K by a further +2.13%, which makes 22.70 Å³ per atom. That takes the bulk modulus from the static crystal's 78.9 GPa to 69.9. The heat capacity at 300 K is 24.7 J/(K·mol of atoms) at constant volume, and 26.7 at constant pressure. Of each, 0.3 is the electrons'.", "The calculated modes' frequencies follow, in cm⁻¹ at the volume of 0 K, with each one's Grüneisen parameter under an even pressure in brackets. At q = (1/4, 1/4, 1/4): 14 (19), 17 (12), 25 (9.71), 29 (−0.76), 31 (1.97), 33 (3.43), 38 (2.55), 46 (0.63), 51 (2.23), 56 (2.96), 57 (2.35), 63 (2.47), 75 (2.35), 76 (2.62), 78 (3.06), 80 (2.47), 89 (2.91), 90 (2.71), 99 (2.90), 105 (2.80), 106 (2.98), 109 (2.89), 113 (2.39), 127 (2.42), 162 (1.28), 175 (1.52), 178 (1.50), 182 (1.61), 219 (2.11), 222 (2.06).", "In DFT the crystal has no imaginary mode at the wavevectors that were calculated for these numbers, near the volume that zero-point motion gives it. The electrons are smeared by 0.25 eV, which can hide an instability that comes from states near the Fermi level. The crystal is stable throughout the zone in the learned potentials PET-OMAD and PET-MAD, on structures that the potentials relaxed and DFT didn't. In a metal the axes are much less sure than their mean. Left out are defects, melting and other changes of phase, and any anharmonicity beyond the modes' shift with strain.", "A separate calculation of its harmonic spectrum, by frozen waves, found no imaginary mode at its own wavevectors."]}, "run_times": {"this_property": ["The learned potential PET-OMAD, relaxation, and quasi-harmonic phonons in supercells (10-atom unit cell): 90 s on 4 vCPUs (AMD EPYC).", "The learned potential PET-MAD, relaxation, and quasi-harmonic phonons in supercells (10-atom unit cell): 2.2 min on 4 vCPUs (AMD EPYC).", "The learned potential PET-OMat, relaxation, and quasi-harmonic phonons in supercells (10-atom unit cell): 90 s on 4 vCPUs (AMD EPYC).", "r²SCAN single point, 14 runs (10 atoms, 250 k-points): 21 to 44 s each on 4 vCPUs (Intel Xeon), summing to 7.1 min.", "r²SCAN single point, 36 runs (40 atoms, 32 k-points): 40 s to 3.7 min each on 16 vCPUs, summing to 70 min.", "Together these used 20 vCPU-hours."]}}